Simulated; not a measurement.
{"formula": "LaRhSn", "space_group": "P-62m", "property": "surface energy and work function", "of": {"face": "(1 0 -1 0)", "termination": "La, with Rh at 0.54 Å beneath it as cut"}, "method": {"name": "r²SCAN on a slab", "program": "dft", "known_error": "In our r²SCAN tests, work functions were 0.2 eV too low on average and up to 0.7 (37 faces of 16 crystals), and five elements' mean surface energies within 21% of measurement; compounds' are untested."}, "notes": ["The surface stress is rough: in our test on one face of a metal, it went from 0.8 to 1.9 N/m with the mesh and the thickness.", "The cut breaks 12.6 La–La (3.91 Å), 12.6 La–Rh (3.10 Å), 12.6 La–Sn (3.31 Å) and 6.3 Rh–Sn (2.90 Å) bonds per nm², for the two new faces together.", "The slab is bare and stoichiometric. A learned potential (PET-OMat) chose its cut and starting positions, from which r²SCAN relaxed it. A reconstruction may have been missed, and no other thickness was tried.", "The values leave out spin–orbit coupling."], "structure": {"cell": {"a": 7.514, "c": 4.239}, "sites": [["La", "3f", 0.417, 0, 0], ["Rh", "1a", 0, 0, 0], ["Rh", "2d", "1/3", "2/3", 0.5], ["Sn", "3g", 0.7557, 0, 0.5]], "relaxed_in": "r²SCAN", "starting_structure": "a calculated one from the Materials Project", "slab": {"atoms": 18, "thickness_A": 13.0, "surface_cell": {"a": 4.24, "b": 7.51, "gamma": 90.0}}}, "values": {"surface_energy_J_per_m2": 1.1, "work_function_eV": 2.67, "tensile_surface_stress_averaged_over_directions_N_per_m": 1.0, "outer_atoms_move_out_from_slab_middle_A": {"La": -0.21}}, "ground_state": {"method": "r²SCAN", "program": "dft", "energy_above_hull_meV_per_atom": 0, "magnetic_order": "none"}, "run_times": {"this_property": ["The learned potential PET-OMat, first guess at the structure, which DFT may not use (9 atoms): 7 s on 4 vCPUs (Intel Xeon).", "The learned potential PET-OMat, screening and relaxations of candidate slabs, 4 runs (at most 112 atoms): from 23 s (1 face) to 3.3 min (11 faces) on 16 vCPUs, summing to 5.0 min.", "r²SCAN relaxation in a fixed cell, 4 runs (cell with vacuum): from 40 s (27 atoms, 25 k-points, 6 steps) to 55 s (18 atoms, 45 k-points, 7 steps) on 16 vCPUs (AMD EPYC), summing to 3.0 min.", "r²SCAN single point, 4 runs (cell with vacuum): from 32 s (27 atoms, 64 k-points) to 60 s (18 atoms, 104 k-points) on 16 vCPUs (AMD EPYC), summing to 3.3 min.", "r²SCAN single point, 3 runs (9 atoms): from 51 s (1,024 k-points) to 1.9 min (1,040 k-points) on 4 vCPUs (AMD EPYC), summing to 4.7 min.", "Together these used 3.3 vCPU-hours.", "These runs were for 4 cuts of its faces together."]}}